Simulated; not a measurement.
{"material": "amorphous SiO₂/largely crystalline HfO₂ with an oxide layer of 75% Mg and 25% V", "family": "dipole layers between amorphous silica and largely crystalline hafnia", "design": {"dopant": "V", "codopant": "Mg", "share": 75}, "added_cations_1e14_per_cm2": {"Mg": 5.44, "V": 1.81}, "method": "Learned potentials made this structure. NEP89 quenched the two films, and PET-MAD relaxed them, and then, with every mass set to 25 u, melted the middle of the stack at 5000 K, held it at 3200 K for 4.5 ps, cooled it to 1400 K in 9 ps and then to 100 K, and relaxed it. r²SCAN at 500 eV (PAW, Γ point, dipole correction) then relaxed it for up to 12 steps, towards 0.12 eV/Å. Atoms tagged 0 stayed where the potentials put them, and those tagged 2 moved as one body. The undoped stacks' and crystalline oxides' values were calculated beforehand in the DFT code, with the same PAW files. A threshold shift is the vacuum step of a blank, which is the same stack with a layer of HfO₂, less this stack's.", "check_against_measurements": "This method missed its check: for six elements, differences between mean shifts were 0.32 V off, where 0.25 was allowed and predicting no change gives 0.44. That supports a large change's direction, and not its size. The other quantities are unchecked. No measured shift was compared for V.", "limits": "There is no silicon channel, gate metal or fixed charge, and the layer was put at the interface by hand. The potentials have no explicit long-range electrostatics. PET-MAD's energies favour large dipoles more than r²SCAN's do, so it probably exaggerates differences between layers. The slab's free faces can set its gap. The melt's height is fixed by an assumed volume for each oxide, which the added thickness mostly repeats.", "note": "This is one small glass. Its step scatters from glass to glass by 0.6 to 1.2 V, depending on the layer, so only the mean of many is a prediction. A state's shares are as the DFT code divides it among the atoms, and another division would give other shares.", "zero_of_the_shifts": "The blank only adds HfO₂ to HfO₂, which should shift nothing, yet its vacuum step lies 0.26 ± 0.05 V from that of the stack with no layer, for an unknown cause. So the zero of these shifts is unsure by about that much, and those from the blank were mostly more negative than the measured ones.", "threshold_shift_of_all_cells_V": {"mean": -0.298, "standard_error": 0.081, "cells": 127, "mean_from_the_stack_with_no_layer": -0.029}, "r2SCAN": {"vacuum_step_hafnia_less_silica_eV": -2.108, "slab_gap_eV": 1.864, "highest_filled_state_shares": {"Si": 0.03, "O": 0.95, "Hf": 0.0, "Mg": 0.02, "V": 0.0}, "lowest_empty_state_shares": {"Si": 0.01, "O": 0.28, "Hf": 0.02, "Mg": 0.0, "V": 0.69}, "threshold_shift_V": 0.242, "largest_force_left_eV_per_angstrom": 0.081, "dopants": {"Mg": {"effective_coordination_number": 3.94, "oxygen_bond_angstrom": 2.041, "share_of_its_oxygens_on_Si": 0.47, "share_of_its_oxygens_on_Hf": 0.35}, "V": {"effective_coordination_number": 3.83, "oxygen_bond_angstrom": 1.717, "share_of_its_oxygens_on_Si": 0.25, "share_of_its_oxygens_on_Hf": 0.38}}, "Si_O_Si_bridges": 43, "oxygens_on_one_Si": 10, "O_O_bonds": 0}, "structure_from_the_learned_potentials": {"cell_angstrom": [10.5, 10.5, 29.0], "elements": "Si O O O O Si O Si O O O O O O O O Si O O O O Si Si O Si Si Si Si O O O O O O O O O Si O O O Si Si O O O Si O Si Si Si Si O O Si O O O O O O O Si Si O O Si Si O Si O O O O O O O Hf O O O O O O Hf Hf Hf Hf Hf Hf Hf O O Hf Hf Hf Hf Hf Hf Hf Hf Hf Hf O O O O O Hf O O O Hf O O Hf O O O O O O O O O O O O O Hf O O Hf O O O O O Hf O O O O O Mg O O V Mg Mg O Mg Mg O O Mg O V O O O O O", "tags": "0000011001100101111111111000100010000001101111100111010010010100111111102211121211121211122221211111122122122111212211122212221222112222111221121111111111111111111", "positions_angstrom": [[9.438, 1.567, 7.565], [3.667, 6.087, 7.724], [10.252, 8.343, 5.944], [7.912, 2.169, 7.718], [0.241, 3.894, 8.846], [9.732, 6.244, 13.796], [0.351, 0.486, 14.215], [0.986, 3.529, 7.473], [6.335, 0.138, 7.479], [6.999, 4.824, 11.03], [4.715, 0.198, 11.591], [3.45, 8.221, 9.248], [4.907, 9.695, 5.588], [1.802, 2.368, 10.379], [9.073, 8.654, 8.444], [2.731, 4.453, 11.993], [1.659, 5.682, 12.227], [6.853, 1.745, 11.477], [1.038, 5.863, 10.733], [5.592, 6.601, 12.284], [5.612, 6.003, 19.603], [6.312, 6.341, 10.881], [7.541, 1.795, 12.956], [2.613, 6.714, 13.014], [10.35, 5.1, 9.867], [6.342, 1.71, 7.835], [2.511, 9.424, 8.658], [1.383, 8.343, 6.148], [2.472, 10.038, 12.961], [2.467, 2.821, 7.595], [5.47, 8.047, 7.528], [5.261, 2.635, 7.018], [8.432, 3.178, 12.885], [9.355, 0.16, 6.784], [1.267, 4.969, 6.799], [10.402, 2.577, 6.709], [9.43, 6.233, 9.184], [3.481, 10.419, 5.999], [10.253, 1.352, 8.959], [1.81, 10.332, 9.75], [5.236, 6.307, 9.652], [2.72, 5.62, 6.478], [4.959, 2.425, 14.687], [9.558, 4.228, 10.953], [5.64, 1.654, 9.313], [5.431, 8.329, 16.193], [2.729, 2.879, 11.609], [7.583, 8.795, 6.199], [6.082, 9.27, 6.664], [5.389, 1.536, 10.89], [4.116, 10.338, 13.074], [8.918, 7.719, 9.787], [2.229, 6.995, 5.714], [0.314, 0.622, 11.624], [9.071, 9.065, 6.855], [2.196, 9.582, 5.429], [10.254, 7.78, 13.811], [1.453, 8.596, 7.754], [3.56, 4.339, 5.811], [7.388, 7.425, 10.307], [3.37, 10.364, 7.64], [9.634, 8.436, 11.006], [4.518, 7.212, 8.537], [3.714, 2.834, 6.498], [8.234, 0.406, 13.258], [8.506, 5.841, 12.818], [1.315, 0.703, 12.915], [8.311, 4.471, 11.923], [4.296, 2.671, 11.322], [0.841, 1.066, 10.116], [6.386, 2.378, 13.945], [3.457, 1.497, 5.568], [0.292, 9.815, 21.544], [3.796, 2.041, 21.752], [0.244, 8.485, 17.983], [0.505, 5.284, 13.335], [7.385, 0.946, 17.866], [7.295, 0.569, 23.133], [5.494, 3.459, 19.751], [7.291, 9.815, 21.546], [3.499, 3.792, 17.71], [8.961, 5.932, 19.751], [2.016, 3.455, 19.856], [5.543, 6.976, 23.564], [7.259, 4.824, 19.395], [3.794, 0.567, 23.132], [9.036, 2.112, 18.235], [7.325, 10.076, 19.448], [2.071, 7.362, 17.896], [2.043, 8.406, 22.029], [9.044, 3.159, 22.048], [9.042, 4.533, 23.518], [2.045, 1.719, 23.568], [9.007, 7.366, 18.337], [5.544, 8.406, 22.028], [0.305, 9.894, 19.443], [2.195, 2.295, 18.086], [5.706, 2.094, 18.135], [5.543, 7.576, 18.154], [3.831, 4.913, 19.388], [3.744, 10.113, 19.444], [7.293, 5.826, 23.143], [3.793, 5.826, 23.143], [5.522, 8.694, 19.862], [9.043, 6.975, 23.564], [5.542, 9.78, 23.496], [9.057, 8.644, 19.939], [2.041, 4.533, 23.517], [5.544, 3.158, 22.049], [7.364, 7.732, 14.587], [0.29, 3.388, 17.724], [3.673, 8.704, 18.03], [0.293, 5.825, 23.142], [2.052, 5.99, 19.422], [3.791, 4.566, 21.564], [0.294, 0.569, 23.132], [1.81, 0.726, 19.352], [9.316, 5.669, 15.28], [3.999, 6.244, 17.734], [0.292, 4.567, 21.562], [5.543, 4.534, 23.517], [7.294, 4.568, 21.562], [2.001, 8.717, 19.917], [0.294, 2.044, 21.753], [9.046, 9.778, 23.497], [2.042, 6.975, 23.562], [3.86, 1.157, 18.095], [3.794, 7.289, 21.747], [0.292, 7.289, 21.745], [9.044, 8.405, 22.029], [1.984, 1.547, 16.137], [9.151, 3.383, 19.867], [2.045, 3.158, 22.049], [9.044, 1.718, 23.57], [7.293, 7.289, 21.746], [7.295, 2.043, 21.754], [10.305, 0.605, 17.248], [5.335, 2.36, 16.243], [0.287, 4.754, 19.44], [5.546, 1.718, 23.571], [2.045, 9.78, 23.497], [0.062, 6.034, 17.856], [9.156, 0.69, 19.649], [3.789, 9.814, 21.544], [0.411, 5.099, 16.226], [1.673, 9.3, 15.885], [7.46, 3.444, 17.933], [0.902, 0.29, 15.893], [7.388, 5.908, 15.614], [9.222, 9.32, 12.663], [7.324, 6.178, 17.619], [3.806, 5.1, 16.07], [1.699, 7.761, 14.454], [4.79, 8.994, 13.649], [5.618, 0.653, 19.674], [4.328, 5.427, 13.159], [7.393, 8.653, 18.032], [5.713, 7.81, 14.631], [2.072, 2.126, 12.895], [5.311, 6.083, 14.974], [4.233, 1.055, 14.136], [1.996, 6.345, 16.029], [4.12, 3.815, 14.469]]}, "structure_after_r2SCAN": {"cell_angstrom": [10.5, 10.5, 29.0], "elements": "Si O O O O Si O Si O O O O O O O O Si O O O O Si Si O Si Si Si Si O O O O O O O O O Si O O O Si Si O O O Si O Si Si Si Si O O Si O O O O O O O Si Si O O Si Si O Si O O O O O O O Hf O O O O O O Hf Hf Hf Hf Hf Hf Hf O O Hf Hf Hf Hf Hf Hf Hf Hf Hf Hf O O O O O Hf O O O Hf O O Hf O O O O O O O O O O O O O Hf O O Hf O O O O O Hf O O O O O Mg O O V Mg Mg O Mg Mg O O Mg O V O O O O O", "tags": "0000011001100101111111111000100010000001101111100111010010010100111111102211121211121211122221211111122122122111212211122212221222112222111221121111111111111111111", "positions_angstrom": [[9.438, 1.567, 7.565], [3.667, 6.087, 7.724], [10.252, 8.343, 5.944], [7.912, 2.169, 7.718], [0.241, 3.894, 8.846], [9.799, 6.285, 13.717], [0.38, 0.453, 14.152], [0.986, 3.529, 7.473], [6.335, 0.138, 7.479], [7.004, 4.838, 11.038], [4.733, 0.15, 11.475], [3.45, 8.221, 9.248], [4.907, 9.695, 5.588], [1.848, 2.348, 10.343], [9.073, 8.654, 8.444], [2.759, 4.448, 11.9], [1.714, 5.697, 12.136], [6.885, 1.709, 11.448], [1.071, 5.879, 10.66], [5.642, 6.648, 12.283], [5.677, 6.045, 19.418], [6.348, 6.368, 10.865], [7.588, 1.789, 12.915], [2.693, 6.724, 12.882], [10.366, 5.11, 9.842], [6.342, 1.71, 7.835], [2.511, 9.424, 8.658], [1.383, 8.343, 6.148], [2.474, 10.045, 12.846], [2.467, 2.821, 7.595], [5.47, 8.047, 7.528], [5.261, 2.635, 7.018], [8.467, 3.182, 12.852], [9.355, 0.16, 6.784], [1.267, 4.969, 6.799], [10.402, 2.577, 6.709], [9.43, 6.233, 9.184], [3.481, 10.419, 5.999], [10.253, 1.352, 8.959], [1.805, 10.316, 9.757], [5.246, 6.327, 9.667], [2.72, 5.62, 6.478], [4.974, 2.392, 14.558], [9.591, 4.237, 10.938], [5.64, 1.681, 9.3], [5.482, 8.201, 15.945], [2.758, 2.864, 11.578], [7.583, 8.795, 6.199], [6.082, 9.27, 6.664], [5.417, 1.517, 10.866], [4.124, 10.294, 12.951], [8.947, 7.723, 9.78], [2.229, 6.995, 5.714], [0.298, 0.655, 11.59], [9.071, 9.065, 6.855], [2.196, 9.582, 5.429], [10.329, 7.813, 13.747], [1.453, 8.596, 7.754], [3.56, 4.339, 5.811], [7.414, 7.448, 10.305], [3.37, 10.364, 7.64], [9.684, 8.408, 11.0], [4.518, 7.212, 8.537], [3.714, 2.834, 6.498], [8.291, 0.412, 13.231], [8.565, 5.856, 12.76], [1.328, 0.715, 12.849], [8.34, 4.477, 11.895], [4.336, 2.644, 11.357], [0.855, 1.069, 10.09], [6.436, 2.374, 13.897], [3.457, 1.497, 5.568], [0.352, 9.863, 21.344], [3.857, 2.089, 21.552], [0.307, 8.502, 17.789], [0.574, 5.321, 13.268], [7.459, 0.97, 17.678], [7.355, 0.616, 22.932], [5.554, 3.501, 19.568], [7.351, 9.862, 21.345], [3.534, 3.826, 17.535], [9.023, 5.973, 19.558], [2.074, 3.492, 19.676], [5.603, 7.023, 23.363], [7.32, 4.867, 19.197], [3.855, 0.615, 22.931], [9.098, 2.143, 18.057], [7.395, 10.096, 19.241], [2.148, 7.396, 17.696], [2.103, 8.454, 21.828], [9.104, 3.207, 21.848], [9.102, 4.581, 23.317], [2.105, 1.766, 23.368], [9.075, 7.384, 18.129], [5.604, 8.453, 21.828], [0.363, 9.927, 19.239], [2.258, 2.317, 17.927], [5.781, 2.111, 17.979], [5.609, 7.599, 17.942], [3.893, 4.955, 19.198], [3.811, 10.131, 19.255], [7.353, 5.873, 22.942], [3.853, 5.874, 22.942], [5.589, 8.729, 19.661], [9.103, 7.022, 23.363], [5.602, 9.828, 23.295], [9.117, 8.676, 19.728], [2.101, 4.581, 23.317], [5.605, 3.205, 21.849], [7.41, 7.716, 14.332], [0.359, 3.408, 17.539], [3.757, 8.736, 17.829], [0.353, 5.872, 22.941], [2.118, 6.028, 19.231], [3.852, 4.613, 21.363], [0.354, 0.616, 22.931], [1.868, 0.756, 19.189], [9.373, 5.714, 15.193], [4.067, 6.264, 17.548], [0.352, 4.614, 21.362], [5.603, 4.581, 23.316], [7.354, 4.615, 21.362], [2.068, 8.75, 19.713], [0.354, 2.092, 21.552], [9.106, 9.826, 23.296], [2.102, 7.022, 23.361], [3.92, 1.196, 17.965], [3.854, 7.337, 21.546], [0.353, 7.336, 21.544], [9.104, 8.452, 21.828], [2.07, 1.548, 15.975], [9.208, 3.423, 19.672], [2.106, 3.205, 21.848], [9.105, 1.765, 23.37], [7.353, 7.336, 21.545], [7.356, 2.091, 21.554], [10.414, 0.608, 17.138], [5.309, 2.361, 16.119], [0.354, 4.791, 19.244], [5.606, 1.766, 23.37], [2.105, 9.828, 23.296], [0.136, 6.051, 17.673], [9.216, 0.73, 19.471], [3.849, 9.862, 21.343], [0.502, 5.093, 16.053], [1.807, 9.294, 15.768], [7.518, 3.471, 17.743], [1.008, 0.27, 15.791], [7.429, 5.867, 15.45], [9.263, 9.314, 12.641], [7.38, 6.189, 17.44], [3.88, 5.081, 15.904], [1.811, 7.797, 14.3], [4.739, 8.92, 13.502], [5.697, 0.681, 19.498], [4.38, 5.349, 13.018], [7.454, 8.676, 17.817], [5.763, 7.707, 14.358], [2.07, 2.143, 12.87], [5.426, 5.964, 14.806], [4.29, 1.005, 14.005], [2.073, 6.369, 15.856], [4.128, 3.765, 14.303]]}, "run_times": ["melt and quench of 2 cells with the learned potential PET-MAD, 64 runs (163 atoms): 3,228 to 6,364 s each on 4 vCPUs (AMD EPYC, Intel Xeon).", "r²SCAN relaxation, 128 runs (163 atoms): 107 to 753 s each on 16 vCPUs (AMD EPYC, Intel Xeon).", "HSE06 single point, 4 runs (163 atoms): 547 to 902 s each on 16 vCPUs (AMD EPYC, Intel Xeon)."]}